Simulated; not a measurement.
{"step": "ScCp2Cl* + H* → ScCp2* + HCl*", "covered_by": "H*, 21 in the cell, or 10.3 a nm²", "abbreviations": {"Cp": "cyclopentadienyl, C5H5"}, "face": "Al₃Sc(111)", "about": "Part of a network of reactions for the thermal atomic layer deposition of Al3Sc on itself. The slab was cut from the crystal at rev-vdW-DF2's lattice (a = 4.094 Å), and is 7.3 Å thick, with its lowest 50% of atoms held and Al and Sc outermost. In rev-vdW-DF2 it had the lowest surface energy of 9 endings of 5 low-index faces that aren't polar, each in its smallest cell, at chemical potentials midway between those of the film's equilibria with its two neighbouring solids. In rev-vdW-DF2's tests of this slab with Cl, CO and an adatom, a finer k-mesh than the energies' moved an energy of adsorption by up to 0.03 eV (2.3%), a wider cell (where the site was the same) by 0.04 eV (2.8%), and more held layers by 0.11 eV (7.6%), where the percentages are of those energies' mean size.", "method": "Plane-wave PAW DFT in our DFT code. rev-vdW-DF2 made the structures and vibrations, from starts that learned potentials proposed, and r²SCAN+rVV10, optB88-vdW and RPBE are single points on those structures. optB88-vdW is close kin to rev-vdW-DF2, so their agreement shows little. RPBE has no dispersion, so it binds large fragments too weakly, to the slab and to each other. A star marks what is adsorbed. Energies are electronic, with no zero-point energy unless they say so. PET-MAD ran with D3 dispersion. The slab is Al84Sc28, with its lowest 56 atoms held, in a cell of 2.03 nm² by 27.5 Å, with a dipole correction. Its k-mesh is 2×2 shifted for structures and 2×2 shifted for energies, which are extrapolated from a Gaussian smearing of 0.2 eV. Each energy had a search for lower electronic states. rev-vdW-DF2's also tested for a magnet, and the other methods have spin only where it found one. In a bond or a structure the slab's atoms are marked (s) and the layer's (l), and z is from the slab's highest atom under the layer alone. Atoms count as bonded within 1.22 times the sum of their covalent radii plus 0.1 Å, and hollows of different stacking aren't told apart. Wavenumbers are with the slab held still, so by the reduced mass the stretch of a bond to one of its atoms is too low, by up to about half where that atom is much the lighter. The layer is held still too, so the stretch of a heavy atom's bond to one of its light atoms can be several times too low. The layer's copies are spectators, and whatever the equation names is added to them. Every structure has that same count, which stay whole on the slab but are arranged anew, and its energy is taken against the layer alone, as its own search arranged it, which needn't be the lowest way. What is added can squeeze the spectators into the rest of a small cell, which can cost more than on a wide face at this coverage. Only a metal atom that is added, bare or in a complex, may bond to spectators, and not if one of its ligands is their like. Any other bond to one counts as another species, and so as another step. Whether such a layer would form, or last at a process's temperature, isn't tested here. Each reactant and product is at its lowest found, in a cell of its own with the whole layer. But ScCp2Cl* was sought by landing the free molecule, so a lower form may lie behind a barrier. A path may pass through such a form, and the values still count from the given one.", "the_layer_alone_in_rev-vdW-DF2": {"copies_by_their_bonds": {"H to 2 Al and 1 Sc": 21}}, "search": "The learned potential PET-MAD began 18 scans and 40 guesses with the bonds half made, tried tops in 32 further arrangements of the spectators, and refined the lowest. DFT tried 4 of its lowest paths, and a lower one may exist. Moves between sites, of the spectators too, are taken to be faster than the step.", "known_errors": ["Against 15 barriers of small molecules on Ru, Rh, Ir and NiAl, derived from measurements (three are those of functionals that match molecular beams, one of them RPBE), the mean absolute error was 0.41 eV (46% of the mean size) in rev-vdW-DF2, 0.50 (55%) in r²SCAN+rVV10, 0.35 (39%) in optB88-vdW and 0.16 (18%) in RPBE. On average rev-vdW-DF2 put the 7 from the gas 0.56 eV (77%) too low, the 5 splittings on the surface 0.29 eV (31%) too low and the 3 recombinations 0.28 eV (22%) too high. In rev-vdW-DF2, 29 differences between them of over 0.2 eV (0.87 on average) were 58% off, and 86% had the right sign. So rev-vdW-DF2 missed our pass mark (0.2 eV and 25%, with differences under 50% off and 85% right in sign). RPBE met it. Trends between faces are barely tested. No measured case had a halogen, a precursor or a large ligand, or was on Mo or a silicide.", "In all 26 whole reactions that were checked against tabulated enthalpies (of metal halides, carbonyls and RuO₄), all four methods put the way from the gaseous precursor to the film too far uphill, by a mean 1.6 to 1.9 eV a molecule (47% to 57% of the mean size). Their spread doesn't show this error, and how it's shared among the steps is unknown.", "That check is of clean faces. Among spectators only two values were checked, water's binding among O on Ru and CO's barrier to burning among O on Rh (with 0.44 of a layer, against the measured 0.5), and the mean absolute error was 0.18 eV (20% of the mean size) in rev-vdW-DF2, 0.33 (37%) in r²SCAN+rVV10, 0.18 (21%) in optB88-vdW and 0.27 (30%) in RPBE. These are too few for a pass.", "A lower arrangement may exist. A fragment that is no step's reactant has seldom had such a start.", "Of 161 random states and tops on covered faces, a search twice as long from another seed found one lower by over 0.1 eV for 29 (18%), by 1.12 eV at most, and only a higher one for 25. It found one for 1 of the 2 that had none.", "In 14 random cases with no spin in the narrower cells, VASP's r²SCAN+rVV10 gave the saddles' heights over their two ends within 0.008 eV of this program's on average (1.0% of their mean size), and 0.04 eV at worst."], "outcome": "The top is a saddle that was converged on DFT's forces, with a negative curvature along its mode. DFT relaxations from its two sides gave the structures before and after it. Those could stop at 0.05 eV/Å, so either may be a shelf and no true minimum.", "top_above_the_reactants_eV": {"covered": {"rev-vdW-DF2": 1.78, "r²SCAN+rVV10": 2.05, "optB88-vdW": 1.81, "RPBE": 1.7, "range": "0.35 eV, 19% of their mean size (0.27 eV without RPBE)"}}, "rates": {"about": "By transition-state theory, at kT/h over the highest in free energy of the top and the two sides, with no tunnelling, diffusion or count of equivalent paths. Where two fragments meet, a constant is per site, and is to be multiplied by both coverages. The adsorbate's atoms vibrate harmonically on a rigid slab, with imaginary modes and those under 50 cm⁻¹ raised to that, which understates the entropy of what is loosely bound. They leave out the layer's own vibrations and the entropy of its arrangements. The products apart have no energy here, so no rise to them is counted.", "°C": [200, 300, 400], "forward": {"rev-vdW-DF2_zero_point_change_to_the_top_eV": -0.02, "rev-vdW-DF2_prefactor_over_the_top_at_300_°C_per_s": "5.1e+12", "log10_rate_constant_per_s": {"rev-vdW-DF2": [-6.1, -2.8, -0.4], "r²SCAN+rVV10": [-9.0, -5.1, -2.5], "optB88-vdW": [-6.4, -3.0, -0.7], "RPBE": [-5.2, -2.1, 0.2], "range": [3.8, 3.0, 2.7], "range_without_RPBE": [2.9, 2.3, 2.1]}}}, "in_rev-vdW-DF2": {"apart": {"ScCp2Cl*": "Cl to 1 Sc; Sc to a spectator's H", "H*": "H to 1 Al and 1 Sc"}, "along_the_path": {"before": {"eV_against_the_top_on_the_structures_mesh": -1.82, "parting_Sc1–Cl22_Å": 2.52, "forming_Cl22–H23_Å": 2.81, "bonded": "Cl to 1 Sc; H to 1 Al and 1 Sc; Sc to a spectator's H"}, "top": {"eV_against_the_top_on_the_structures_mesh": 0.0, "parting_Sc1–Cl22_Å": 3.02, "forming_Cl22–H23_Å": 1.38, "bonded": "Sc to 1 Al; Sc to a spectator's H (×2)"}, "after": {"eV_against_the_top_on_the_structures_mesh": -0.29, "parting_Sc1–Cl22_Å": 3.93, "forming_Cl22–H23_Å": 1.36, "bonded": "Sc to 1 Al; Sc to a spectator's H (×2)"}}, "at_the_top": {"bonds_to_the_slab_Å": {"Sc1–Al(s)": [3.28]}, "own_bonds_Å": {"Sc1–C2": 2.52, "Sc1–C4": 2.51, "C2–C4": 1.42, "Sc1–C6": 2.48, "C4–C6": 1.41, "Sc1–C8": 2.48, "C6–C8": 1.43, "Sc1–C10": 2.53, "C2–C10": 1.41, "C8–C10": 1.41, "Sc1–C12": 2.49, "Sc1–C14": 2.5, "C12–C14": 1.42, "Sc1–C16": 2.5, "C14–C16": 1.41, "Sc1–C18": 2.49, "C16–C18": 1.42, "Sc1–C20": 2.5, "C12–C20": 1.42, "C18–C20": 1.42, "Sc1–Cl22": 3.02, "Cl22–H23": 1.38}, "bader_charge_e": 0.35, "bader_charges_e": {"Sc1": 1.68, "C2": -0.17, "C4": -0.14, "C6": -0.14, "C8": -0.15, "C10": -0.13, "C12": -0.15, "C14": -0.15, "C16": -0.15, "C18": -0.15, "C20": -0.12, "Cl22": -0.41}, "work_function_eV": {"the_layer_alone": 4.1, "with_it": 4.13}, "wavenumbers_cm-1": "35 41 49 50 61 71 93 96 109 121 156 188 227 237 251 299 333 371 388 540 601 603 604 606 756 763 768 778 781 791 830 831 834 835 868 874 880 882 1004 1006 1007 1011 1045 1048 1055 1056 1128 1130 1243 1248 1358 1360 1362 1364 1426 1428 1431 1434 1667 3112 3120 3125 3127 3132 3135 3138 3145 3151 3155", "to_the_nearest_spectators_Å": ["Sc1–H(l) 2.04", "Sc1–H(l) 2.04", "H17–H(l) 2.18"], "structure_Å": "Sc1 0.00 0.00 3.59; C2 -2.46 -0.52 3.44; H3 -3.01 -0.41 2.51; C4 -1.82 -1.70 3.89; H5 -1.77 -2.65 3.36; C6 -1.27 -1.44 5.17; H7 -0.72 -2.14 5.78; C8 -1.58 -0.09 5.51; H9 -1.31 0.42 6.43; C10 -2.33 0.47 4.45; H11 -2.73 1.48 4.40; C12 1.73 1.08 5.02; H13 1.49 2.01 5.52; C14 2.30 0.96 3.72; H15 2.56 1.78 3.06; C16 2.46 -0.42 3.45; H17 2.90 -0.86 2.55; C18 1.98 -1.15 4.56; H19 1.96 -2.24 4.65; C20 1.55 -0.22 5.54; H21 1.14 -0.47 6.52; Cl22 -0.48 2.99 3.48; H23 -0.78 3.01 2.13; Al(s) -0.11 -1.21 0.54; H(l) -0.05 0.69 1.68; H(l) 0.18 -1.48 2.20; H(l) 3.12 -2.58 1.23"}}, "notes": ["On the clean face's lowest proposed path DFT found no saddle, as it only rises towards the products, so there is no top to compare.", "Some of the clean face's values are from a cell of another width."], "doubts": ["Some of these results are doubtful; see the notes after them."], "notes_on_the_results": {"doubts": ["On a rigid slab the saddle has no imaginary mode, so its lowest one is left out of the rates."]}, "run_times": ["a search for a fragment's layers with the learned potential PET-MAD (160 atoms): 3,886 s on 16 vCPUs (AMD EPYC).", "anneals by molecular dynamics, and relaxations with a learned potential, and not DFT (133 atoms): 41 s on one shared H100.", "relaxations with a learned potential, and not DFT (133 atoms): 2 s on one shared H100.", "rev-vdW-DF2 relaxation of a slab in our DFT code, 5 runs (133 atoms): 80 to 317 s each on 16 vCPUs (AMD EPYC, Intel Xeon).", "rev-vdW-DF2 single point on a slab in our DFT code, with a search for lower electronic states, 4 runs (133 to 156 atoms): 42 to 242 s each on 16 vCPUs (AMD EPYC, Intel Xeon).", "a search for a fragment's poses with the learned potential PET-MAD (134 atoms): 1,449 s on 16 vCPUs (Intel Xeon).", "a search for a step's saddles with the learned potential PET-MAD, 2 runs (135 to 156 atoms): 2,741 to 5,275 s each on 16 vCPUs (Intel Xeon).", "a search for a fragment's poses among spectators with the learned potential PET-MAD (155 atoms): 817 s on 16 vCPUs (Intel Xeon).", "rev-vdW-DF2 search for a saddle and its ends in our DFT code, with the learned potential PET-MAD choosing the steps, 2 runs (156 atoms): 1,935 to 3,018 s each on 16 vCPUs (AMD EPYC, Intel Xeon).", "r²SCAN+rVV10 single point on a slab in our DFT code, with a search for lower electronic states, 2 runs (133 to 156 atoms): 126 to 164 s each on 16 vCPUs (AMD EPYC).", "optB88-vdW single point on a slab in our DFT code, with a search for lower electronic states, 2 runs (133 to 156 atoms): 39 to 153 s each on 16 vCPUs (AMD EPYC, Intel Xeon).", "RPBE single point on a slab in our DFT code, with a search for lower electronic states, 2 runs (133 to 156 atoms): 30 to 46 s each on 16 vCPUs (AMD EPYC).", "rev-vdW-DF2 relaxation of a held top in our DFT code, with the learned potential PET-MAD choosing the steps (156 atoms): 305 s on 16 vCPUs (Intel Xeon).", "rev-vdW-DF2 force constants of an adsorbate by finite differences in our DFT code, 4 runs (156 atoms): 815 to 1,777 s each on 16 vCPUs (AMD EPYC, Intel Xeon)."]}